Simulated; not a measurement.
{"formula": "Ag3HfF7", "space_group": "Cm", "property": "Pockels effect", "method": {"name": "r²SCAN perturbation theory for χ⁽²⁾, the Raman tensors, the Born charges and the vibrations at Γ, in a clamped cell at 0 K and at low optical frequency", "program": "The DFT code, with our own scripts for combining those by Veithen, Gonze and Ghosez's formula", "known_error": "The error of these figures isn't known, since our tests against measurement counted no such run."}, "notes": ["The values leave out spin–orbit coupling.", "The remaining notes are on the crystal's structure and ground state.", "r²SCAN puts Cu's and Ag's filled d levels too high, so such a compound's gap is typically 1 to 2 eV too narrow, and can close."], "caution": "Some of these results are doubtful; see the notes after them.", "structure": {"cell": {"a": 7.723, "b": 7.587, "c": 6.26, "beta": 119.99}, "sites": [["Ag", "2a", 0, 0, 0], ["Ag", "4b", 0.0086, 0.2142, 0.6043], ["Hf", "2a", 0.5547, 0, 0.1056], ["F", "2a", 0.3402, 0, 0.2049], ["F", "2a", 0.6288, 0, 0.8291], ["F", "2a", 0.8664, 0, 0.2779], ["F", "4b", 0.1432, 0.2883, 0.3343], ["F", "4b", 0.364, 0.1878, 0.8619]], "relaxed_in": "r²SCAN", "starting_structure": "a calculated one from the Alexandria database"}, "values": {"largest_r_pm_per_V": null, "largest_n3r_pm_per_V": null, "largest_n3r_over_the_permittivity_along_the_field_pm_per_V": null}, "ground_state": {"method": "r²SCAN", "program": "dft", "energy_above_hull_meV_per_atom": 14, "magnetic_order": "none"}, "notes_on_the_results": {"notes": ["This run failed a check, so its figures are only in these notes, as calculated, and aren't given as values. A polar vibration, at 20 cm⁻¹, is too near zero to tell whether the crystal would distort, since for such a vibration a real frequency under 22 cm⁻¹ can't be told from an imaginary one. That vibration's kinetic energy is 48% Ag and 45% F. The polar vibrations' springs are so weak, above all that of the one at 20 cm⁻¹, that an error of 0.06 eV/Å² in the force constants could change the result by more than a quarter.", "The electrons' response keeps r²SCAN's own gap, which is about 2.0 eV on its k-mesh, though a mesh can miss the band edges. The cell is clamped, as above its acoustic resonances, so the part that a piezoelectric strain adds is left out.", "r in pm/V, with its electrons' and its ions' parts in brackets, and x along a, y along b and z normal to both: r₆₂ = +7.59 (−0.08, +7.67), r₃₃ = +5.07 (+1.15, +3.92), r₄₂ = −4.32 (+0.26, −4.58), r₃₁ = −2.50 (−0.43, −2.07), r₂₁ = −1.81 (−0.08, −1.73), r₁₁ = −1.45 (−0.29, −1.16), and the other independent entries are smaller.", "The largest coefficient for any polarisation of the light and direction of the field is 8.93 pm/V, for light polarised at θ = 68° from z and φ = 130° from x, and a field at θ = 83° from z and φ = −100° from x. The clamped permittivity along that field is 33.7.", "Of that coefficient, taken as positive, the electrons give −0.11 pm/V and the ions +9.04. The ions' largest part comes from the vibration at 20 cm⁻¹ (+7.57 pm/V, with its kinetic energy 48% on Ag and 45% on F). With the force constants stiffer by an assumed error of 0.06 eV/Å², the largest r would be about 4.81 pm/V. With them as much softer, it could change far more.", "The electrons' refractive index n at low frequency is 1.686 for light polarised at θ = 61° from z and φ = 0° from x; 1.710 along b; 1.723 along c (x lies along a, and z is normal to a and b). A field E changes the refractive index n by −n³rE/2.", "The product n³r reaches 44.8 pm/V, for about the same light and field as r.", "The ratio of n³r to the clamped permittivity along the field reaches 2.77 pm/V, for light polarised at θ = 3° from z and φ = 180° from x, and a field at θ = 37° from z and φ = 180° from x. There n is 1.716, the clamped permittivity is 10.1, and r is 5.55 pm/V, of which the electrons give +1.21 pm/V and the ions +4.35. The ions' largest parts come from the vibrations at 81 cm⁻¹ (+1.55 pm/V, with its kinetic energy 52% on Ag and 46% on F) and 64 cm⁻¹ (+1.46 pm/V, with 58% on Ag, 30% on F and 11% on Hf).", "The remaining notes are on the crystal's structure and ground state.", "In a separate calculation of its elastic constants at 0 K, a strain lowered the structure's energy, so it came out mechanically unstable. These values are for it undistorted."]}, "run_times": {"this_property": ["r²SCAN DFPT Raman tensors and χ⁽²⁾ with their ground state (11 atoms, 100 k-points, further k-points of its own for the field's response): 3.1 min on 16 vCPUs (Intel Xeon).", "r²SCAN DFPT Γ-point phonons, permittivity and Born charges with their ground state (11 atoms, 100 k-points, further k-points of its own for the field's response): 63 s on 16 vCPUs (AMD EPYC).", "Together these used 66 vCPU-minutes."]}}